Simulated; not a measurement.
{"title": "Diffusion of Zr through Ni₂Si, by Ni vacancies", "series": ["Guests in Ni₂Si, on the Ni site", "Zr in silicides, on a metal's site"], "method": "Plane-wave PAW DFT in our DFT code, in a neutral periodic cell of the ideal crystal, of fixed size, at 0 K, with no zero-point energy or spin–orbit coupling. The learned potential PET-OMat-S 1.0 proposed starting structures, and gives none of the values. r²SCAN relaxed them with quicker settings: a 2×2×2 k-mesh, a smearing of 0.2 eV, coarser grids, larger cores for a host's late metals, and plane waves that fade out around 390 eV. r²SCAN's energies are single points at those structures, on a 7×7×6 mesh (interpolated from a coarser one) with that cutoff at 510 eV and a search for lower electronic and magnetic states, and are extrapolated from a smearing of 0.1 eV to none. PBEsol, RPBE and optB86b-vdW gave single points on the coarse mesh, with spin only where r²SCAN has moments and with those structures stretched to each one's own lattice, and take r²SCAN's correction for the mesh.", "search": "The potential found 50 forms and tried 119 paths between them. r²SCAN then made 38 relaxations, screened the saddles that could matter by single points, and made 24 climbing-image elastic bands, from bent starts. No saddle's vibrations were calculated. The search allows one vacancy, within 4.6 Å of the guest, and at most one host atom on a wrong site, so it leaves out clusters of vacancies. This is diffusion through the perfect lattice, while in a real film grain boundaries are often much faster.", "definitions": "The migration barrier is the highest saddle of the lowest path found on which the guest can travel without end, over the defect's lowest form. The pair has to travel as a whole, so the vacancy must also get round the guest, or leave it and come back. A binding energy is positive where the two attract. The activation energies are the highest saddle over the lone guest on its site, with and without the cost of making the vacancy, and hold at low temperature while few guests are paired. But where a vacancy costs less than the binding energy, most guests on these sites are paired in equilibrium, so the one with equilibrium vacancies counts from the pair, and equals the migration barrier. Clusters aren't allowed for. A guest that prefers another sort of site has to pay that difference too. A removed host atom goes to a reservoir at either of two limits. Each is where the host meets that pure element (face-centred cubic Ni; diamond-cubic Si) or, if that comes first, where the other element's vacancies cost nothing. Each method has its own limits, which are named as in r²SCAN. These are outer bounds, which ignore antisites, the host's other compounds and any that the guest would form. A relaxation volume is by how much the defect would swell the crystal at a fixed shape (which the bulk modulus also assumes), and directions are on the conventional cell's three axes.", "known_errors": "Against measurements, the main method's activation energies with equilibrium vacancies, taken at a pure element's chemical potential or midway between the two and not at these records' narrower limits, were 51% off on average (2.25 eV, and at worst 101% too high, for Mo in MoSi₂) for 10 cases in TiC, ZrC, NbC, NiAl, MoSi₂, TiSi₂, CoSi₂ and TiN, and 9 were too high. That misses our mark for the values. The other functionals erred alike. The cell's size and the search's limits explain a part. The rest, which wasn't tested, is probably that real samples are off stoichiometry, and diffuse by clusters of defects or along boundaries. So diffusion in a real film may be many decades faster. The barrier wasn't checked apart from the other terms. In tests, a final mesh 1.6 times as dense moved 9 barriers by 0.01 eV on average (0.4% of their size, and 0.03 eV at most), and 21 vacancies' formation energies by 0.03 eV on average (1.4% of their size, and 0.13 eV at most). Cells of twice the size moved 14 barriers by 0.09 eV on average (3.0% of their size, and 0.39 eV at most), and 12 vacancies' formation energies by 0.07 eV on average (2.3% of their size, and 0.29 eV at most). VASP in our DFT code's place moved 7 barriers by 0.01 eV on average (0.3% of their size, and 0.02 eV at most), and 4 vacancies' formation energies by 0.01 eV on average (0.3% of their size, and 0.02 eV at most). The search can miss a lower path or form. Of 53 routes that a test searched again, twice as hard and with other potentials, 4 ended with a saddle or a resting form over 0.1 eV lower, and 2 with one that much higher, by up to 23% of the barrier. Binding energies are less sure in proportion. The denser mesh moved 7 of them by 0.03 eV on average (9% of their size, and 0.06 eV at most), and the larger cells moved 10 by 0.04 eV (10%, and 0.14 eV at most).", "doubts": ["Some of these results are doubtful; see the notes after them."], "host": {"name": "Ni₂Si", "structure": "Co₂Si type", "space_group": "Pnma (62)", "r²SCAN lattice constants, Å": [4.93, 3.698, 7.01], "r²SCAN bulk modulus, GPa": 219, "supercell": "96 sites, at least 10.19 Å from their images", "formation energy, eV per atom": {"r²SCAN": -0.53, "PBEsol": -0.62, "RPBE": -0.51, "optB86b-vdW": -0.54}, "r²SCAN mean Bader charges, e": {"Ni": -0.28, "Si": 0.56}, "r²SCAN chemical potentials, in eV from the pure elements'": {"Ni-rich": {"Ni": 0.0, "Si": -1.58}, "Si-rich": {"Ni": -0.79, "Si": 0.0}}}, "values": {"migration barrier, eV": {"r²SCAN": 1.83, "PBEsol": 1.85, "RPBE": 1.63, "optB86b-vdW": 1.73}, "vacancy's formation energy, eV": {"against pure Ni": {"r²SCAN": 1.15, "PBEsol": 1.26, "RPBE": 1.13, "optB86b-vdW": 1.16}, "Ni-rich": {"r²SCAN": 1.15, "PBEsol": 1.26, "RPBE": 1.13, "optB86b-vdW": 1.16}, "Si-rich": {"r²SCAN": 0.36, "PBEsol": 0.32, "RPBE": 0.36, "optB86b-vdW": 0.36}}, "activation energy with equilibrium vacancies, eV": {"Ni-rich": {"r²SCAN": 2.53, "PBEsol": 2.65, "RPBE": 2.39, "optB86b-vdW": 2.5}, "Si-rich": {"r²SCAN": 1.83, "PBEsol": 1.85, "RPBE": 1.63, "optB86b-vdW": 1.73}}, "binding energy of the lowest pair, eV": {"r²SCAN": 0.46, "PBEsol": 0.46, "RPBE": 0.37, "optB86b-vdW": 0.39}, "activation energy at a fixed concentration of vacancies, eV": {"r²SCAN": 1.38, "PBEsol": 1.39, "RPBE": 1.26, "optB86b-vdW": 1.34}, "the path's highest hop that moves the guest": {"in which": "the guest moves 2.28 Å", "its top over the lowest pair, eV": {"r²SCAN": 1.72, "PBEsol": 1.66, "RPBE": 1.61, "optB86b-vdW": 1.66}}, "directions": "That barrier is for travel along [1 0 0] or any equivalent. A vacancy that goes further than 4.6 Å from the guest wasn't tried, and might open more directions at that barrier.", "migration barrier within the (0 0 1) plane or any equivalent (an upper bound), eV": {"r²SCAN": 2.01, "PBEsol": 1.99, "RPBE": 1.77, "optB86b-vdW": 1.87}, "migration barrier in all three dimensions (an upper bound), eV": {"r²SCAN": 2.08, "PBEsol": 2.18, "RPBE": 1.87, "optB86b-vdW": 2.03}, "agreement": "r²SCAN, PBEsol, RPBE and optB86b-vdW put the migration barrier from 1.63 to 1.85 eV, a spread of 12% of r²SCAN's value."}, "rates": {"about": "Each is log₁₀ of a rate in s⁻¹, as ν exp(−E/kT) with that functional's energy. ν is 4.4 THz, the frequency in a sine-shaped well of the limiting hop's r²SCAN height, length and mass. That leaves out the entropy and the number of equivalent hops, which can add two or more decades, and an error of 0.1 eV is 0.75 decades at 400 °C.", "one pair's passages over the highest saddle": {"100 °C": {"r²SCAN": -12.1, "PBEsol": -12.4, "RPBE": -9.4, "optB86b-vdW": -10.7}, "400 °C": {"r²SCAN": -1.1, "PBEsol": -1.2, "RPBE": 0.4, "optB86b-vdW": -0.3}, "800 °C": {"r²SCAN": 4.0, "PBEsol": 3.9, "RPBE": 5.0, "optB86b-vdW": 4.5}}}, "the lowest form, in r²SCAN": {"form": "The guest is on a site of Ni, 0.13 Å from its centre. Empty site: Ni (4.0 Å from the guest).", "guest's nearest atoms' distances, Å": {"Ni": [2.61, 2.67, 2.67, 2.67, 2.67, 2.68, 2.71, 2.77, 3.07, 3.23, 3.37], "Si": [2.62, 2.65, 2.67, 2.71, 2.75, 3.32]}, "guest's Bader charge, e": 1.58, "guest's Bader volume, Å³": 11.7, "guest's moment, μB": 0.0, "relaxation volume, Å³": 8.6, "atoms around the guest (x y z from it, Å)": "Ni 1.67 -1.75 -0.98; Si -1.55 2.04 -0.56; Si 1.14 0.08 -2.39; Ni -2.57 0.08 0.70; Ni 1.61 1.90 -0.95; Si 1.33 -1.85 1.40; Ni 0.73 0.07 2.57; Ni 2.57 0.07 0.73; Ni -1.11 -1.78 1.68; Si -1.87 -1.85 -0.65; Ni -2.06 0.14 -1.76; Si 1.33 1.97 1.39; Ni -1.04 1.93 1.70; Ni -0.41 -1.65 -2.56; Ni -0.39 1.84 -2.63; Si -1.56 0.07 2.93; Ni -0.02 -3.37 -0.02"}, "the highest saddle, in r²SCAN": {"on a hop in which": "an atom of Ni moves 2.47 Å", "that atom's nearest atoms' distances, Å": {"Si": [2.15, 2.17, 2.18], "Ni": [2.48, 2.53, 2.56, 2.61]}, "guest's nearest atoms' distances, Å": {"Si": [2.55, 2.57, 2.61, 2.78, 2.85], "Ni": [2.57, 2.66, 2.73, 2.76, 2.85, 2.86, 2.87, 2.97, 3.08]}, "guest's Bader charge, e": 1.51, "guest's Bader volume, Å³": 12.5, "guest's moment, μB": 0.0, "relaxation volume, Å³": 14.1, "atoms around the guest (x y z from it, Å)": "Si 0.35 -0.61 2.45; Ni 1.70 1.71 0.88; Si 0.65 1.68 -1.84; Si -2.59 -0.27 -0.18; Ni -1.69 1.59 -1.31; Ni 1.57 -2.14 0.66; Ni -0.87 -2.26 1.32; Si 0.74 -2.11 -1.66; Si 2.84 -0.24 -0.03; Ni -1.55 -2.07 -1.20; Ni -0.20 1.46 2.45; Ni -0.49 -0.28 -2.82; Ni 1.95 -0.20 -2.23; Ni -2.18 -0.20 2.16; Ni 0.18 3.33 -0.41; Ni 2.58 -0.33 2.19"}, "path": {"about": "Energies here are r²SCAN's with the quicker settings, over form A, which is the lowest with the final ones. These hops can be repeated without end, and each round advances the guest by 2.47 Å along [1 0 0] on average.", "forms": {"A": {"energy, eV": 0.0, "form": "The guest is on a site of Ni, 0.13 Å from its centre. Empty site: Ni (4.0 Å from the guest)."}, "B": {"energy, eV": 0.18, "form": "The guest is on a site of Ni, 0.14 Å from its centre. Empty site: Ni (4.4 Å from the guest)."}, "C": {"energy, eV": 0.4, "form": "The guest is on a site of Ni, 0.08 Å from its centre. Empty site: Ni (4.5 Å from the guest)."}, "D": {"energy, eV": 0.57, "form": "The guest is on a site of Ni, 0.06 Å from its centre. Empty site: Ni (2.6 Å from the guest)."}, "E": {"energy, eV": 1.11, "form": "The guest is on a site of Ni, 0.38 Å from its centre. Empty site: Ni (2.3 Å from the guest)."}, "F": {"energy, eV": 0.46, "form": "The guest is on a site of Ni, 0.51 Å from its centre. Empty or shared sites: Si (1.8 Å from the guest), Ni (3.6 Å from the guest). An atom of Si (2.7 Å from the guest) lies off the sites, 2.17 Å from an atom of Ni."}, "G": {"energy, eV": 0.83, "form": "The guest is on a site of Ni, 0.52 Å from its centre. Empty site: Ni (2.1 Å from the guest)."}, "H": {"energy, eV": 0.33, "form": "The guest is on a site of Ni, 0.25 Å from its centre. Empty site: Ni (2.3 Å from the guest)."}, "I": {"energy, eV": 0.4, "form": "The guest is on a site of Ni, 0.09 Å from its centre. Empty site: Ni (4.4 Å from the guest)."}, "J": {"energy, eV": 0.34, "form": "The guest is on a site of Ni, 0.09 Å from its centre. Empty site: Ni (4.6 Å from the guest)."}, "K": {"energy, eV": 0.37, "form": "The guest is on a site of Ni, 0.17 Å from its centre. Empty site: Ni (2.4 Å from the guest)."}, "L": {"energy, eV": 0.41, "form": "The guest is on a site of Ni, 0.08 Å from its centre. Empty site: Ni (2.5 Å from the guest)."}, "M": {"energy, eV": 0.43, "form": "The guest is on a site of Ni, 0.07 Å from its centre. Empty site: Ni (4.5 Å from the guest)."}, "N": {"energy, eV": 0.41, "form": "The guest is on a site of Ni, 0.08 Å from its centre. Empty site: Ni (4.6 Å from the guest)."}}, "hops": [{"from": "B", "to": "C", "in which": "an atom of Ni moves 2.39 Å", "top, eV": 1.54}, {"from": "C", "to": "D", "in which": "an atom of Ni moves 2.56 Å", "top, eV": 1.64}, {"from": "D", "to": "E", "in which": "the guest moves 2.28 Å", "top, eV": 1.78}, {"from": "E", "to": "F", "in which": "an atom of Ni moves 2.47 Å", "top, eV": 1.87}, {"from": "F", "to": "G", "in which": "an atom of Ni moves 2.29 Å", "top, eV": 1.46}, {"from": "G", "to": "H", "in which": "the guest moves 1.84 Å", "top, eV": 1.04}, {"from": "H", "to": "I", "in which": "an atom of Ni moves 2.72 Å", "top, eV": 1.53}, {"from": "I", "to": "J", "in which": "an atom of Ni moves 2.59 Å", "top, eV": 1.57}, {"from": "J", "to": "K", "in which": "an atom of Ni moves 2.44 Å", "top, eV": 1.11}, {"from": "K", "to": "L", "in which": "an atom of Ni moves 2.62 Å", "top, eV": 1.8}, {"from": "L", "to": "M", "in which": "an atom of Ni moves 2.49 Å", "top, eV": 1.23}, {"from": "M", "to": "N", "in which": "an atom of Ni moves 2.41 Å", "top, eV": 1.69}, {"from": "N", "to": "D", "in which": "an atom of Ni moves 2.36 Å", "top, eV": 1.36}, {"from": "D", "to": "C", "in which": "an atom of Ni moves 2.56 Å", "top, eV": 1.64}, {"from": "C", "to": "B", "in which": "an atom of Ni moves 2.39 Å", "top, eV": 1.54}]}, "notes_on_the_results": {"doubts": ["A host atom's hop limits the path, and atoms can take wrong sites well under its top. Cycles with two host atoms on wrong sites weren't tried, so the barrier is an upper bound."]}, "run_times": ["r²SCAN relaxation of the perfect supercell, in our DFT code (96 atoms): 31 s on 16 vCPUs (AMD EPYC).", "r²SCAN single points at the full cutoff, on the fine mesh with a search for lower electronic states, and on the coarse mesh, in our DFT code, 12 runs (95 to 96 atoms): 29 to 53 s each on one H100.", "single points in PBEsol, RPBE, optB86b-vdW, in our DFT code, 4 runs (95 to 96 atoms): 11 to 62 s each on one H100.", "relaxations of a reference crystal or molecule in each functional, in our DFT code, 8 runs (1 to 12 atoms): 6 to 52 s each on 8 vCPUs (AMD EPYC).", "a search for forms and paths with the learned potential PET-OMat-S 1.0, which only proposes structures (95 atoms): 685 s on 8 vCPUs (Intel Xeon).", "a stretch of the search for the lowest path, which is many r²SCAN relaxations and elastic bands, in our DFT code (95 atoms): 294 s on one H100.", "a search for single sites' forms with the learned potential PET-OMat-S 1.0, which only proposes structures, 2 runs (95 to 96 atoms): 108 to 501 s each on 4 vCPUs (AMD EPYC).", "r²SCAN relaxations of one site, in our DFT code, 2 runs (95 to 96 atoms): 98 to 171 s each on 8 vCPUs (AMD EPYC, Intel Xeon 6975P-C)."]}